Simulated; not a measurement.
{"formula": "Y2Co7", "space_group": "R-3m", "property": "vacancy", "of": {"defect": "Y vacancy", "site": ["Y", "6c", 0, 0, 0.3504], "charge": 0}, "method": {"name": "r²SCAN supercell, relaxed in a fixed cell", "program": "dft", "known_error": "In 25 pure metals the vacancy's energy was 0.3 eV from the measured one on average and up to 1.1 eV off; no alloy or metallic compound was checked, and of magnetic compounds only two oxides, whose O vacancies were 0.3 and 0.9 eV too high."}, "notes": ["It is in a ferromagnetic supercell of 72 atoms that repeats every 10.0 Å.", "In the compound the chemical potential of Y is at most its element's, and wherever it is lower, the vacancy costs less by as much.", "An element's sites are numbered in the order in which the structure lists them.", "The remaining notes are on the crystal's structure and ground state.", "r²SCAN puts the magnetic metals Cr, Fe and Co too low in energy beside many of their compounds, so one that has been made can seem unstable, most of all where that element is among its competing phases.", "r²SCAN can give a metal moments that are too large, or that the real one lacks, and can choose the wrong order."], "caution": "Some of these results are doubtful; see the notes after them.", "values": {"formation_energy_with_its_atom_put_in_its_element_eV": 1.72, "the_same_with_no_atom_moved_eV": 2.74, "element_as": "hcp Y (space group P6_3/mmc, ferromagnetic in r²SCAN, unlike the real metal; the moments lower that metal by about 40 meV per Y atom)", "change_of_net_moment_muB": 1.9}, "structure": {"cell": {"a": 5.018, "c": 35.619}, "sites": [["Y", "6c", 0, 0, 0.3504], ["Y", "6c", 0, 0, 0.4481], ["Co", "3a", 0, 0, 0], ["Co", "6c", 0, 0, 0.1145], ["Co", "6c", 0, 0, 0.2234], ["Co", "9d", 0.5, 0, 0.5], ["Co", "18h", 0.1615, 0.8385, 0.9416]], "relaxed_in": "r²SCAN", "starting_structure": "a calculated one from the Materials Project"}, "ground_state": {"method": "r²SCAN", "program": "dft", "energy_above_hull_meV_per_atom": 35, "magnetic_order": "ferromagnetic"}, "notes_on_the_results": {"notes": ["Another defect let the crystal relax to a form that is 4 meV per atom lower, so the crystal may be unstable, though in a metal so small a gain may come from the sampling of k-points.", "Of the sites that DFT relaxed, the cheapest is Y1.", "Relaxing moves the nearest atoms: 12 Co by 0.03 Å outwards on average; 4 Y by 0.42 Å inwards on average.", "The vacancy is set against the supercell relaxed without it, which lies 0.16 eV under the undistorted crystal. A learned potential (PET-OMat) gave DFT its first guess. It finds the crystal itself ready to distort, as DFT does, so it didn't look for other minima, and one may be lower. From the undistorted crystal, DFT reached the same energy. A further site was relaxed only with that potential, which can't rule out Y2."]}, "run_times": {"this_property": ["The learned potential PET-OMat, relaxations of a supercell with a vacancy (71 atoms, 2 defect positions): 1.8 min on 16 vCPUs (AMD EPYC).", "r²SCAN relaxation in a fixed cell, 2 runs (71 atoms, 16 k-points, spin-polarised): 5.8 min (15 steps) and 15 min (12 steps) on 16 vCPUs.", "r²SCAN relaxation in a fixed cell (72 atoms, 16 k-points, spin-polarised, 8 steps): 8 s on one H100 GPU.", "r²SCAN single point, 3 runs (spin-polarised): from 41 s (18 atoms, 784 k-points) to 8.9 min (71 atoms, 196 k-points) on 16 vCPUs (AMD EPYC), summing to 11 min.", "r²SCAN single point (18 atoms, 64 k-points, spin-polarised): 14 s on 4 vCPUs (AMD EPYC).", "r²SCAN single point (72 atoms, 196 k-points, spin-polarised): 16 s on one H100 GPU.", "Together these used 8.9 vCPU-hours and 25 s of an H100.", "Its runs, timed or not, include those on the perfect crystal, but not any shared ones behind its element's energy."]}}